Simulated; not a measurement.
{"formula": "YAl4Sn", "space_group": "F-43m", "property": "Bader charges", "method": {"name": "r²SCAN, with Bader's analysis of the density", "program": "our DFT code", "known_error": "In our tests on over 100 crystals, our DFT code's and VASP's mean charges of an element differed by 0.01 e in the median, and by about 0.3 e at most, in perchlorates, where our DFT code's match a calculation with all the electrons."}, "notes": ["A Bader charge is not an oxidation state: in a salt it's usually smaller, and in an alloy it also counts how the atoms share the space.", "Our own script averages the atoms' charges, and gives any maximum of the density on a bond between two like atoms of a non-metal or metalloid to those atoms.", "Electrons between the atoms, as in an electride, count as an atom's unless the density has a maximum there.", "The values leave out spin–orbit coupling."], "values": {"mean_charges_e": {"Y": 1.47, "Al": -0.3, "Sn": -0.26}, "mean_basin_volumes_Å3": {"Y": 16.4, "Al": 19.2, "Sn": 25.9}}, "structure": {"cell": {"a": 7.81}, "sites": [["Y", "4a", 0, 0, 0], ["Al", "16e", 0.625, 0.625, 0.625], ["Sn", "4c", 0.25, 0.25, 0.25]], "relaxed_in": "r²SCAN", "starting_structure": "a calculated one from the Alexandria database"}, "ground_state": {"method": "r²SCAN", "program": "our DFT code", "energy_above_hull_meV_per_atom": 109, "magnetic_order": "none"}, "run_times": {"this_property": ["Our DFT code, r²SCAN single point with Bader charges (6 atoms, 9×9×9 k-mesh): 11 s on 4 vCPUs (AMD EPYC)."]}}